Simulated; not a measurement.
{"formula": "Sc5TiRh6", "space_group": "Cmmm", "property": "optical response and colour of a metal", "method": {"name": "r²SCAN", "program": "dft", "known_error": "In our tests on 21 metals, its reflectance near 633 nm missed the measured one by 4 percentage points in the median, but by 19 to 28 in copper, TiN and AuAl₂, and in an earlier test by 38 in VN."}, "notes": ["The spectrum is that of independent particles, without local fields or spin–orbit coupling. The free electrons' damping isn't calculated, but taken as 0.1 eV. The transitions between bands are smeared by 0.1 eV, and their lifetimes, which would smooth peaks and dips, are left out.", "A reflectance is a flat surface's at normal incidence, and the colour is that of its mirror reflection in daylight. They and ε are means over polarisations. The film is free-standing and has that mean ε, and the sunlight is AM1.5G. The sphere is far smaller than the wavelength, and a value for a range is a mean over photon energy. The dip is the lowest clear local minimum from 390 to 750 nm, and its place is only rough.", "The lowest plasmon is taken as the first energy at which ε₁ rises through zero with an ε₂ under 2, or under 5 if that zero is sharp. The strongest peak of energy loss can lie far higher. Over 8 eV ε₁ often grazes zero, so the plasmon can be many eV wide, and another zero could have counted. Its energy hasn't been tested against measurement."], "values": {"unscreened_plasma_energy_of_free_electrons_eV": 4.22, "least_unscreened_plasma_energy_over_polarisations_eV": 4.0, "polarisation_of_plasmon_and_onset": "along a", "lowest_plasmon_eV": 10.96, "interband_onset_eV": null, "reflectance_percent": {"450 nm": 35, "550 nm": 41, "633 nm": 53, "650 nm": 55}, "permittivity_at_633_nm": {"ε1": -3.6, "ε2": 12}, "dip_in_reflectance": {"wavelength_nm": 430, "reflectance_percent": 34}, "interband_ε2": {"0.5 eV": 57, "0.75 eV": 40, "1 eV": 35, "1.25 eV": 25, "1.5 eV": 19, "2 eV": 12, "3 eV": 9.0, "5 eV": 14}, "plasmonic_quality_−ε1/ε2_at_633_nm": 0.29, "colour_CIELAB": {"L*": 71, "a*": 6, "b*": 10, "C*": 11}, "sunlight_absorbed_by_an_opaque_piece_percent": 44, "daylight_through_a_10_nm_film_percent": 39, "width_of_hyperbolic_range_eV": 0.0, "absorption_of_a_small_sphere_in_water_um2_per_um3": {"400 to 700 nm": 18, "700 to 1350 nm": 6.1}, "mean_interband_ε2_from_800_to_2500_nm": 34}, "structure": {"cell": {"a": 4.512, "b": 13.549, "c": 6.383}, "sites": [["Sc", "2a", 0, 0, 0], ["Sc", "4i", 0, 0.3334, 0], ["Sc", "4j", 0, 0.3332, 0.5], ["Ti", "2d", 0, 0, 0.5], ["Rh", "4l", 0, 0.5, 0.2605], ["Rh", "8n", 0, 0.1623, 0.2542]], "relaxed_in": "r²SCAN", "starting_structure": "a calculated one from the Alexandria database"}, "ground_state": {"method": "r²SCAN", "program": "dft", "energy_above_hull_meV_per_atom": 13, "magnetic_order": "none"}, "notes_on_the_results": {"notes": ["The free electrons' plasma energy is 4.22 eV (4.5 along a, 4.1 along b and 4.0 along c). The plasmon is given for light polarised along a, where the crystal conducts best. That polarisation's ε₁ first rises through zero at 2.18 eV, but with an ε₂ of 10 that is too damped to count as a plasmon. The lowest zero that is sharp, or has little loss, is the plasmon at 10.96 eV.", "Up to 8 eV, the mean ε₂ of the transitions between bands has a local peak of 21 at 4.1 eV. For light polarised along a, the ε₂ of the transitions between bands is already over 1 at 0.3 eV, the lowest energy that is looked at, so no onset is given. A clear window, in which it stays under 1 just above the plasmon, is looked for only where the plasmon lies under 5 eV.", "Between 0.5 and 5 eV, a small sphere of it in water absorbs with its most prominent peak at 2.16 eV, where its cross-section for each volume is 20 μm² per μm³ and ε is −0.65 + 10i for the polarisation that absorbs most. By 5 eV that cross-section has risen further, to 37. The sphere's plasmon needs ε₁ near −3.5 and a small ε₂.", "From 4.26 eV to 4.32 eV, ε₁ is negative for one polarisation and positive for another. But to count as hyperbolic it has to be larger in size than ε₂ in both, and no such range is 0.05 eV wide. Within that stretch it comes nearest at 4.29 eV, where ε is −0.46 + 20i along a, 0.26 + 19i along b and 0.55 + 22i along c."]}, "run_times": {"this_property": ["r²SCAN single point with independent-particle optics (12 atoms, 320 k-points, 80-point k-mesh for the optics, 206 bands, k·p interpolation between the k-points): 4.4 min on 4 vCPUs (AMD EPYC)."]}}